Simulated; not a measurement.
{"formula": "Ni5Ir", "space_group": "C2/m", "property": "magnetocrystalline anisotropy and orbital moments", "method": {"name": "r²SCAN with spin–orbit coupling, in the projected form, by second variation, summed by tetrahedra, without the spins' canting", "program": "dft", "known_error": "On 20 ferromagnetic metals in our tests, given their measured structures and orders, it had the measured easy direction for 16 and the anisotropy constant within a factor of two for 10, but another order can reverse its sign. r²SCAN has no unique form for spins that can tilt. On 60 random magnets with small cells, in the DFT code but with smearing, older PAW data and coarser k-meshes, the spin–orbit part in its multicollinear form, which we trust less, differed from the projected form's by a median of 21%, and had the other sign for 6."}, "notes": ["The anisotropy is for 0 K, and includes the dipolar energy. We haven't tested the orbital moments against measurements.", "An element's sites are numbered as they come in the structure.", "The remaining notes are on the crystal's structure and ground state.", "The magnetic orders were compared without spin–orbit coupling, which is strong on Ir, and can change which is lowest.", "r²SCAN can give a metal moments that are too large, or that the real one lacks, and can choose the wrong order."], "caution": "Some of these results are doubtful; see the notes after them.", "values": {"anisotropy_constant_MJ_per_m3": 0.036, "anisotropy_energy_meV_per_magnetic_atom": 0.0025, "hard_axis": "[0.17 0 1]", "direction_is_clear_of_the_k_point_error": false, "spin_magnetisation_T": 0.84, "orbital_moments_μB": {"spins along b": {"Ni1": 0.044, "Ni2": 0.058, "Ni3": 0.055, "Ir": 0.157}, "spins along [1 0 0.09]": {"Ni1": 0.051, "Ni2": 0.037, "Ni3": 0.059, "Ir": 0.167}}}, "structure": {"cell": {"a": 7.957, "b": 3.57, "c": 5.031, "beta": 108.52}, "sites": [["Ni", "2a", 0, 0, 0], ["Ni", "4i", 0.3329, 0, 0.1612], ["Ni", "4i", 0.3339, 0, 0.6713], ["Ir", "2c", 0, 0, 0.5]], "relaxed_in": "r²SCAN", "starting_structure": "a calculated one from the Alexandria database"}, "ground_state": {"method": "r²SCAN", "program": "dft", "energy_above_hull_meV_per_atom": 15, "magnetic_order": "ferromagnetic"}, "notes_on_the_results": {"notes": ["Spin–orbit coupling is added to the collinear state by second variation. In r²SCAN the spin moments within atomic spheres are Ni1 0.92, Ni2 0.86, Ni3 0.86, Ir 0.84 μB. The magnetic atoms are taken to be those of Ni1, Ni2, Ni3 and Ir.", "The easiest direction comes out as b. Spins along [1 0 0.09] cost 0.003 meV per magnetic atom more, and along [0.17 0 1], the hardest, 0.430. The barrier between the first two is K = 0.04 MJ/m³, to within about 0.17 from the k-points and how they are summed. K is too near its error, so which direction is easier isn't settled.", "In meV per magnetic atom, the energy along [1 0 0.09] less that along b is made of −0.0171 from spin–orbit coupling in second variation with smearing, +0.0196 from removing the smearing and +0.0000 from the dipolar fields between the atoms (without a sample's shape). Half the change in each element's spin–orbit energy is Ni +0.1479, Ir −0.1136. That splits what two elements cause together equally between them, and would add up to the first part if second order were exact. Here the shares add up to +0.0343, which is far from it, so they are at best a rough guide to which element causes the anisotropy.", "Orbital moments are means over a site's atoms, projected on orthogonalised (Löwdin) atomic orbitals, in second variation, and positive where parallel to the atom's spin.", "The anisotropy field 2|K|/M would be 0.108 T and the hardness 0.25, but no field, magnetic hardness or energy product is given as a value, since K's sign isn't settled.", "The elements' parts nearly cancel, so second variation may be far off a self-consistent result.", "The dipolar part is summed over the spin density of the run without spin–orbit coupling. It leaves out each atom's field on itself, taking an atom to be all the points that lie nearest to it.", "In its projected form, r²SCAN sees the spin density only along the direction that is being tested, so a tilt of the spins away from that direction has no exchange field. Symmetry lets the spins cant when they lie along some of these directions. The projected form leaves out the energy of that canting, which can exceed the whole anisotropy, and reverse its sign.", "The finest k-mesh has 15,552 points. The directions' energies are summed on it by tetrahedra, which have no smearing but converge more slowly with the k-mesh. The density, the spin and orbital moments and the elements' shares have a Gaussian smearing of 0.1 eV. The PAW data and the cutoff, of 627 eV, are the defaults of the DFT code."]}, "run_times": {"this_property": ["r²SCAN single point (6 atoms, 576 k-points, spin-polarised): 60 s on 4 vCPUs (Intel Xeon).", "NumPy and SciPy, dipolar sum over the spin density: 5 s on 4 vCPUs (Intel Xeon).", "r²SCAN single point with force-theorem magnetic anisotropy, continued from the converged state, 2 runs (6 atoms, 576 k-points, spin-polarised): 9.5 min (4,608-point k-mesh for the non-self-consistent bands) and 31 min (15,552-point k-mesh for the non-self-consistent bands) on 4 vCPUs (Intel Xeon).", "Together these used 2.8 vCPU-hours."]}}